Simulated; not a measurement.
{"formula": "C12H16N2O4", "space_group": "P2_1/c", "property": "effective masses", "method": {"name": "r²SCAN+rVV10 without spin–orbit coupling or phonons, as the bare bands' conductivity masses, averaged over each edge's carriers at 300 K", "program": "The DFT code and BoltzTraP2 26.3.1"}, "notes": ["A carrier's mass is the harmonic mean over directions.", "The distance to the next band is the least at one k-point, among the states within 0.1 eV of the edge.", "Values are capped at 50 mₑ. A heavier mass is only rough, and the interpolation's noise can make it far too light.", "Coordinates of k are in the reciprocal axes of the conventional cell.", "The remaining notes are on the crystal's structure and ground state.", "In a crystal of molecules, the gap in r²SCAN+rVV10 was typically 35 to 45% narrower than by G₀W₀ in our tests."], "values": {"electron_mass_mₑ": 7.9, "electron_masses_by_direction_mₑ": {"along a": 2.7, "along b": "over 50", "normal to the ab plane": "over 50"}, "electron_density_of_states_mass_mₑ": 12, "effective_density_of_conduction_states_at_300_K_per_cm3": 1e+21, "conduction_bottom_at": "zone-boundary point k = (0, 0, 0.5)", "distance_to_the_next_conduction_band_eV": 0.0, "hole_mass_mₑ": 4.3, "hole_masses_by_direction_mₑ": {"at 11° from a": 2.8, "at 11° from the normal to the ab plane": 5.0, "along b": 7.0}, "hole_density_of_states_mass_mₑ": 4.3, "effective_density_of_valence_states_at_300_K_per_cm3": 2.2e+20, "valence_top_at": "Γ", "distance_to_the_next_valence_band_eV": 0.0}, "structure": {"cell": {"a": 4.933, "b": 13.404, "c": 8.59, "beta": 100.14}, "sites": [["C", "4e", 0.0326, 0.0996, 0.0419], ["C", "4e", 0.1103, 0.537, 0.3729], ["C", "4e", 0.1443, 0.0635, 0.9143], ["C", "4e", 0.2791, 0.6211, 0.9826], ["C", "4e", 0.2907, 0.1365, 0.8275], ["C", "4e", 0.3873, 0.6713, 0.8479], ["H", "4e", 0.0613, 0.1774, 0.0746], ["H", "4e", 0.1303, 0.6712, 0.024], ["H", "4e", 0.1943, 0.5672, 0.2744], ["H", "4e", 0.1728, 0.5517, 0.9428], ["H", "4e", 0.2153, 0.7012, 0.7624], ["H", "4e", 0.4093, 0.1573, 0.355], ["H", "4e", 0.4769, 0.0278, 0.7124], ["H", "4e", 0.4817, 0.2341, 0.6063], ["O", "4e", 0.2574, 0.2275, 0.8474], ["O", "4e", 0.4954, 0.5951, 0.1089], ["N", "4e", 0.4533, 0.1024, 0.7307]], "relaxed_in": "r²SCAN+rVV10", "starting_structure": "a measured one from the Crystallography Open Database"}, "ground_state": {"method": "r²SCAN+rVV10", "program": "dft", "energy_above_hull_meV_per_atom": 152, "magnetic_order": "none"}, "notes_on_the_results": {"notes": ["The conduction band comes within 0.02 eV of its bottom at Γ too.", "Electrons, whose edge lies at the zone-boundary point k = (0, 0, 0.5): 2.69 mₑ along a, 220 along b and 230 normal to the ab plane, with a harmonic mean of 7.87. Their band comes within 0.02 eV of that edge at Γ, where the gap counts as direct. Their density-of-states mass, with all bands and valleys, is 12.0 mₑ. Two bands meet at the edge, to within 5 meV.", "The remaining notes are on the crystal's structure and ground state.", "Its volume ends 5% smaller than in the measured structure from which it began. The calculation leaves out thermal and zero-point expansion."], "on_the_method": {"known_error": "We have no test on crystals of molecules or on bands as narrow as its electrons' and holes', whose masses depend strongly on the functional, and whose real carriers often hop as small polarons."}}, "run_times": {"this_property": ["r²SCAN+rVV10 single point with band energies, 6 runs (68 atoms, 20 k-points): from 14 s (bands at 1 k-point) to 2.0 min (bands at 170 k-points) on 16 vCPUs (Intel Xeon), summing to 6.2 min.", "BoltzTraP2, band interpolation and Boltzmann transport (68 atoms, 10 bands, 332 irreducible k-points): 4 s on 4 vCPUs (Intel Xeon).", "Together these used 1.7 vCPU-hours."]}}